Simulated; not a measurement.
{"formula": "GeAsP", "space_group": "C2", "property": "refractive index and optical absorption", "method": {"name": "r²SCAN+rVV10 by independent particles, moved to HSE06's gap, without excitons, local fields, phonons or spin–orbit coupling", "program": "dft", "known_error": "In our tests on 54 crystals with direct gaps over 1.2 eV, it missed the refractive index measured below the gap by 3% on average, while Abbe numbers were about a quarter too high, and absorption near the edge was often only half the measured."}, "notes": ["Local fields would lower the index and the absorption most for light polarised perpendicular to its layers. In our tests on four layered semiconductors, that index less the one within the layers was 0.2 to 0.6 too high, so a large birefringence may be half the real one, and a small one many times too small or of the wrong sign.", "The onsets share the error of HSE06's gap. In our tests on 150 semiconductors to which it gave 1 to 4 eV, HSE06 missed the measured gap by 0.3 eV on average, and was up to about 1 eV too narrow in ionic ones.", "Coordinates of k are in the reciprocal axes of the conventional cell.", "The remaining notes are on the crystal's structure and ground state.", "The gap in r²SCAN+rVV10 is typically 20 to 30% too narrow, by our tests."], "values": {"refractive_index_at_long_wavelengths": 3.03, "electronic_permittivity": 9.18, "refractive_index_at_589_nm": 3.47, "refractive_index_at_589_nm_by_polarisation": {"at 21° from c": 3.36, "along b": 3.37, "at 41° from a": 3.68}, "birefringence_at_long_wavelengths": 0.11, "birefringence_at_589_nm": 0.316, "abbe_number": null, "onset_of_direct_absorption_at_1_per_μm_eV": 2.39, "onset_above_band_gap_eV": 0.26, "onset_of_direct_absorption_at_10_per_μm_eV": 2.56, "direct_absorption_at_589_nm_per_μm": 0, "efficiency_of_an_ideal_solar_cell_0.5_μm_thick_by_direct_absorption_percent": 12.6}, "structure": {"cell": {"a": 12.807, "b": 5.036, "c": 5.041, "beta": 110.36}, "sites": [["Ge", "4c", 0.2499, 0, 0.246], ["As", "4c", 0.1217, 0.6594, 0.2969], ["P", "4c", 0.1329, 0.3314, 0.9783]], "relaxed_in": "r²SCAN+rVV10", "starting_structure": "a calculated one from the Alexandria database"}, "ground_state": {"method": "r²SCAN+rVV10", "program": "dft", "energy_above_hull_meV_per_atom": 60, "magnetic_order": "none"}, "notes_on_the_results": {"notes": ["Every transition is moved up by 0.50 eV, which makes the least direct gap 2.38 eV, as in HSE06. The band gap in HSE06 is 2.13 eV, and without phonons nothing is absorbed between the two.", "The transition across r²SCAN+rVV10's least direct gap, at a point near k = (0.4, 0, −0.43), is weak: its Kane energy 2|p|²/m is 0.94 eV, as a mean over polarisations. The first transition at that point whose mean Kane energy is 1 eV or more lies 1.42 eV higher.", "Some polarisation reaches 1 per μm at 2.38 eV, and at 2.51 eV all of them do, a spread of 0.13 eV. The first polarisation lies perpendicular to the bc plane and the last along b, 90° apart.", "Up to 9 eV, the mean ε₂, smoothed by 0.1 eV, has peaks of 13 at 3.7 eV and 15 at 5.3 eV.", "The mean index rises by 0.7543 from 656 to 486 nm, for an Abbe number of 3.3, which doesn't count, since the crystal absorbs at or near those wavelengths.", "Sunlight (AM1.5G) offers 11.9 mA/cm² above the band gap of 2.13 eV, of which a film 500 nm thick on a mirror, with no reflection at its front, absorbs 7.6 by direct transitions. With only the radiative loss of a perfect absorber with that gap, a film's efficiency would be 12.6%."]}, "run_times": {"this_property": ["HSE06 single point with band energies (6 atoms, 60 k-points, bands at 11 k-points): 20 s on 16 vCPUs (AMD EPYC).", "r²SCAN+rVV10 single point with independent-particle optics (6 atoms, 120 k-points, 60-point k-mesh for the optics, 63 bands, k·p interpolation between the k-points): 39 s on 4 vCPUs (AMD EPYC).", "r²SCAN+rVV10 single point with independent-particle optics (6 atoms, 120 k-points, 1 k-point for the optics, 12 empty bands): 31 s on 4 vCPUs (AMD EPYC).", "Together these used 10 vCPU-minutes."]}}